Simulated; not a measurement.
{"formula": "Hf2ZrSe6", "space_group": "C2/m", "property": "one free layer's structure and bands, and the energy to peel it off the crystal", "method": {"name": "r²SCAN+rVV10, with HSE06 for the gap that is marked so", "program": "dft", "known_error": "In our tests its exfoliation energies lay within the wide scatter of measurements for three crystals and 35% under the one measurement for a fourth, the gaps of 11 monolayers were on average a fifth narrower than tunnelling spectra give on a substrate (which itself narrows them), and the ionisation energies of three dichalcogenides were within 0.15 eV of the usual values on a substrate, so that with the narrow gaps their affinities came out 0.4 to 0.6 eV too large, while wide-gap BN's ionisation energy was 1.5 eV too small. Those tests were all without HSE06."}, "notes": ["Here k is in the reciprocal vectors of the layer's cell.", "The layer's other figures leave out spin–orbit coupling.", "The shortest contact between the crystal's layers is Se–Se.", "The layer was relaxed with about 14 Å of vacuum between its images, keeping its symmetry, and wasn't tested for distortions or unstable vibrations. Its cell is converged to about 0.3% by its stress, with any steps made between relaxations in fixed cells.", "The space group and the ground state are the bulk crystal's, as are the sizes of the errors in the later notes, though their warnings about the method hold for the layer too.", "The remaining notes are on the crystal's structure and ground state.", "With spin–orbit coupling a gap in r²SCAN+rVV10 is usually too narrow, so it needn't be nearer the real one than the gap without."], "caution": "Some of these results are doubtful; see the notes after them.", "values": {"exfoliation_energy_meV_per_Å2": 16.6, "exfoliation_energy_meV_per_atom": 68, "exfoliation_energy_from_a_better_stacking_meV_per_Å2": 18.8, "layer_band_gap_eV": 0.88, "layer_gap_is_direct": null, "layer_least_direct_gap_eV": 0.97, "layer_least_direct_gap_at": "Γ", "layer_band_gap_hse06_eV": 1.25, "layer_band_gap_with_spin_orbit_eV": 0.71, "layer_ionisation_energy_eV": 5.92, "layer_electron_affinity_eV": 5.04, "layer_magnetic_order": "none", "layer_thickness_between_outermost_nuclei_Å": 3.13, "layer_strain_when_freed_percent": 0.0, "layer_spacing_in_the_crystal_Å": 6.36, "shortest_contact_between_layers_Å": 3.86}, "structure": {"free_layer": {"layer_group_in_its_standard_setting": "c2/m11", "cell": {"a": 3.766, "b": 9.965, "gamma": 100.89}, "columns": ["element", "x", "y", "height_Å"], "atoms": [["Hf", 0.3331, 0.6662, -0.003], ["Hf", 0.6669, 0.3338, 0.003], ["Zr", 0.0, 0.0, 0.0], ["Se", 0.5567, 0.1133, -1.566], ["Se", 0.8879, 0.7758, -1.562], ["Se", 0.2221, 0.4442, -1.554], ["Se", 0.7779, 0.5558, 1.554], ["Se", 0.1121, 0.2242, 1.562], ["Se", 0.4433, 0.8867, 1.566]], "relaxed_in": "r²SCAN+rVV10"}, "bulk_crystal": {"cell": {"a": 16.725, "b": 3.766, "c": 7.701, "beta": 105.07}, "sites": [["Hf", "4i", 0.333, 0, 0.6664], ["Zr", "2a", 0, 0, 0], ["Se", "4i", 0.1667, 0, 0.0876], ["Se", "4i", 0.1678, 0, 0.5801], ["Se", "4i", 0.4981, 0, 0.7498]], "relaxed_in": "r²SCAN+rVV10", "starting_structure": "a calculated one from the Alexandria database"}}, "ground_state": {"method": "r²SCAN+rVV10", "program": "dft", "energy_above_hull_meV_per_atom": 9, "magnetic_order": "none"}, "notes_on_the_results": {"notes": ["By an estimate from runs of rigid layers, the crystal would gain 2.2 meV/Å² by sliding its layers to another stacking.", "The layer's gap comes out indirect, with its valence top at Γ and its conduction bottom at k = (0, 0.5), but by under 0.1 eV, too little for the method to settle.", "In HSE06, by the DFT code, at the same positions and without spin–orbit coupling, the layer's gap is 1.25 eV, indirect by 0.10 eV. The crystal's gap in HSE06 is 0.95 eV.", "In the DFT code's r²SCAN+rVV10, the layer's gap is 0.71 eV with spin–orbit coupling and 0.88 eV without.", "The remaining notes are on the crystal's structure and ground state.", "At its size, the gap in r²SCAN+rVV10 is typically 20 to 40% too narrow, by our tests, and can be under half the real one."]}, "run_times": {"this_property": ["r²SCAN+rVV10 single point, 9 runs (9 atoms, 192 k-points): 12 to 25 s each on 16 vCPUs (AMD EPYC), summing to 2.3 min.", "r²SCAN+rVV10 single point, 3 runs (9 atoms): from 13 s (20 k-points) to 23 s (32 k-points, cell with vacuum) on 4 vCPUs (AMD EPYC), summing to 59 s.", "r²SCAN+rVV10 relaxation in a fixed cell, 3 runs (9 atoms, 32 k-points, cell with vacuum): from 12 s (4 steps) to 13 s (2 steps) on 16 vCPUs (AMD EPYC), summing to 37 s.", "r²SCAN+rVV10 single point with band energies, 6 runs (9 atoms, 32 k-points, cell with vacuum): from 13 s (bands at 15 k-points) to 29 s (bands at 73 k-points) on 16 vCPUs (AMD EPYC), summing to 1.9 min.", "HSE06 single point with band energies (9 atoms, 20 k-points, bands at 3 k-points): 37 s on 32 vCPUs (AMD EPYC).", "HSE06 single point with band energies (9 atoms, 80 k-points, bands at 2 k-points): 46 s on 16 vCPUs (AMD EPYC).", "r²SCAN+rVV10+SOC single point with band energies, 2 runs (9 atoms, 20 k-points): 23 s (bands at 11 k-points) and 40 s (with a search for the band edges over many further k-points) on 16 vCPUs (AMD EPYC).", "Together these used 2.2 vCPU-hours."]}}